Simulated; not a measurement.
{"formula": "Pd8Cu3Au8", "space_group": "P-1", "property": "orbital make-up of the electronic states", "method": {"name": "r²SCAN, with Löwdin's projections of the states", "program": "our DFT code", "known_error": "In our tests on 61 crystals, our DFT code and VASP agreed within 0.05 eV on a centre and 1 point on a share nine times in ten, but another choice of orbitals often changes a share by 10 to 60% of itself, and typically moves a centre by 0.1 eV, or by 0.3 for an early metal's d and 0.7 for a metal's p."}, "notes": ["Our DFT code projects the states on free atoms' orbitals, made orthogonal by Löwdin's method, and our own script averages over energy, so counts and shares are approximate.", "A shell's centre is the mean energy of the middle 80% of its filled states, over all its element's atoms, and its marks are the means around their 10% and 90% points. Its count includes its share of the bonds, so a formally empty shell has one too.", "Energies are from the Fermi level, and states are counted down to −12 eV. A shell may have gaps between its marks, so its centre is a mean and needn't be a level. Weight in a distant band can pull a mark far out, and the centre too.", "Densities of states are of both spins, and are converged to about 5%, except beside narrow peaks and in dips. Those at the Fermi level are averaged over about 0.1 eV, so beside a steep edge they take in its tail.", "The rest of the states lies in shells that aren't named, such as most elements' outer s, or in no orbital, as between the atoms. Most metals' empty p shells aren't projected on, so their neighbours' counts and shares take in part of that weight.", "These states are calculated without spin–orbit coupling, which would split Au 5d."], "values": {"filled_shells": {"Pd 4d": {"electrons_per_atom": 9.4, "centre_eV": -2.22, "lower_mark_eV": -4.8, "upper_mark_eV": -0.6}, "Cu 3d": {"electrons_per_atom": 9.8, "centre_eV": -2.04, "lower_mark_eV": -3.6, "upper_mark_eV": -1.0}, "Au 5d": {"electrons_per_atom": 9.7, "centre_eV": -4.19, "lower_mark_eV": -5.9, "upper_mark_eV": -1.6}}, "states_at_the_fermi_level_per_eV_per_atom": 0.35, "mean_states_per_eV_per_atom_in_ranges_from_the_fermi_level": {"−1.5 to 0 eV": 1.54, "−0.3 to 0 eV": 0.54, "0 to 0.3 eV": 0.33, "0 to 1.5 eV": 0.29}, "shares_at_the_fermi_level_percent": {"Pd 4d": 53, "Au 5d": 12, "Cu 3d": 4, "the rest": 31}, "states_at_the_fermi_level_per_eV_per_atom_of_its_element": {"Pd 4d": 0.44, "Cu 3d": 0.095, "Au 5d": 0.097}}, "structure": {"cell": {"a": 6.151, "b": 6.308, "c": 8.47, "alpha": 107.34, "beta": 95.05, "gamma": 106.83}, "sites": [["Pd", "2i", 0.2033, 0.6874, 0.0523], ["Pd", "2i", 0.3168, 0.5246, 0.581], ["Pd", "2i", 0.36, 0.9534, 0.8462], ["Pd", "2i", 0.4796, 0.7879, 0.3643], ["Cu", "1a", 0, 0, 0], ["Cu", "2i", 0.1598, 0.2647, 0.7922], ["Au", "2i", 0.0493, 0.4248, 0.2589], ["Au", "2i", 0.108, 0.8444, 0.5268], ["Au", "2i", 0.2606, 0.0984, 0.3084], ["Au", "2i", 0.42, 0.3657, 0.0997]], "relaxed_in": "r²SCAN", "starting_structure": "a calculated one from the Alexandria database"}, "ground_state": {"method": "r²SCAN", "program": "our DFT code", "energy_above_hull_meV_per_atom": 32, "magnetic_order": "none"}, "notes_on_the_results": {"notes": ["Within 1.5 eV of the Fermi level the density of states, per eV and atom and averaged over about 0.1 eV, is highest (2.04) at the lower end of that range. Within 1.5 eV of the Fermi level it is lowest (0.26) at the upper end of that range."]}, "run_times": {"this_property": ["Our DFT code, r²SCAN single point with density of states (19 atoms, 180 k-points, 1,296-point k-mesh for the density of states): 12 min on 16 vCPUs (Intel Xeon)."]}}